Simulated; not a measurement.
{"formula": "Ca5Si2O8(CO3)", "space_group": "P2_1/c", "property": "point defect", "of": {"defect": "O vacancy", "site": ["O", "4e", 0.0337, 0.1523, 0.6162]}, "method": {"name": "r²SCAN supercell at one k-point, searched from several starting structures in PBEsol, corrected for its size, and set against HSE06's band edges", "program": "VASP 6.6.1, with our DFT code for the band edges and the permittivity, and pydefect 0.10.1 for the correction", "known_error": "Seven anion vacancies' levels were 0.6 eV from measured ones on average; formation energies were 0.5 eV off for Schottky and Frenkel pairs, nearly all in halides, and a like calculation of neutral oxygen vacancies was 0.8 eV off."}, "notes": ["The remaining notes are on the crystal's structure and ground state.", "The gap in r²SCAN is typically 20 to 30% too narrow, by our tests."], "caution": "Some of these results are doubtful; see the notes after them.", "structure": {"cell": {"a": 14.145, "b": 6.687, "c": 10.456, "beta": 101.35}, "sites": [["Ca", "4e", 0.0445, 0.0608, 0.2602], ["Ca", "4e", 0.111, 0.7418, 0.0323], ["Ca", "4e", 0.3262, 0.0082, 0.1333], ["Ca", "4e", 0.3308, 0.0086, 0.5458], ["Ca", "4e", 0.4264, 0.6599, 0.3595], ["Si", "4e", 0.1044, 0.2497, 0.0266], ["Si", "4e", 0.4434, 0.223, 0.3666], ["C", "4e", 0.2196, 0.6994, 0.3114], ["O", "4e", 0.0305, 0.1617, 0.8991], ["O", "4e", 0.0337, 0.1523, 0.6162], ["O", "4e", 0.1288, 0.7181, 0.2924], ["O", "4e", 0.1653, 0.0686, 0.1095], ["O", "4e", 0.17, 0.0766, 0.4769], ["O", "4e", 0.2638, 0.6974, 0.2141], ["O", "4e", 0.2703, 0.688, 0.4289], ["O", "4e", 0.3887, 0.1667, 0.7349], ["O", "4e", 0.4031, 0.505, 0.8607], ["O", "4e", 0.418, 0.1641, 0.9948], ["O", "4e", 0.4406, 0.7415, 0.1265]], "relaxed_in": "r²SCAN", "starting_structure": "a measured one from the Crystallography Open Database"}, "values": {"host_band_gap_eV": 6.39, "stable_charges": [2, 1, 0], "further_charges_may_be_stable": true, "transition_levels": [{"charges": "+2/+1", "above_valence_band_eV": 3.27, "below_conduction_band_eV": 3.13}, {"charges": "+1/0", "above_valence_band_eV": 3.38, "below_conduction_band_eV": 3.02}], "formation_energy_with_fermi_level_at_valence_band_top_eV": {"+2": -3.22, "+1": 0.05, "0": 3.42}, "formation_energy_with_fermi_level_in_mid_gap_eV": 3.17, "growth_for_these_energies": {"favours_the_defect": "most", "chemical_potentials_from_elements_at_0_K_eV": {"O": -2.9}, "in_equilibrium_with": ["elemental C", "solid Ca₂SiO₄ from the Materials Project", "solid CaO from the Materials Project"]}, "opposite_growth": {"chemical_potentials_from_elements_at_0_K_eV": {"O": -1.1}, "in_equilibrium_with": ["O₂ gas at 1000 K and 1 bar"], "adds_to_formation_energy_eV": 1.8}, "unpaired_electrons": {"+2": 0, "+1": 1, "0": 0}, "capture_of_a_carrier": {"charge_before": 1, "captures": "hole", "zero_phonon_line_eV": 3.27, "relaxation_energy_eV": null, "mean_phonon_energy_meV": null, "huang_rhys_factor": null, "classical_barrier_to_nonradiative_capture_eV": null, "emission_peak_if_radiative_eV": null, "emission_width_at_300_K_eV": null}}, "ground_state": {"method": "r²SCAN", "program": "our DFT code", "energy_above_hull_meV_per_atom": 0, "magnetic_order": "none"}, "notes_on_the_results": {"notes": ["Charges from +2 to 0 were calculated, in a supercell of 152 atoms whose images lie 12.4 Å apart. There, at one mean-value k-point, away from Γ, VASP relaxed about 14 defect structures with PBEsol, and then, with r²SCAN, the best at each charge that the defect held. A relaxation stops, often at its first step in the second functional, once it is predicted to gain under 4 meV more in the first or 8 meV in the second, and that gain is counted. One that runs out of steps may have up to 50 meV left. The size correction (after Kumagai and Oba) uses a static permittivity of 8.6 to 11.8 by axis. Of three sites it is on the one that is lowest at a charge of +2, by 0.05 and 0.83 eV in PBEsol. Its other charges were started only there, and on another site its levels may differ. Of the eleven sites that O has, only three were calculated.", "Aligned by the mean electrostatic potential, HSE06's valence-band top lies 0.78 eV below r²SCAN's, and its conduction-band bottom 0.29 eV above r²SCAN's, whose gap is 5.32 eV with the supercell's settings. Unless it is said below, a deep level stays put while those edges move, so its depth changes by that edge's shift.", "At a charge of +2, one O atom nearby moves 1.5 Å towards the site, and then has 1 C at 1.32 Å and 1 Si at 1.78 Å. At a charge of +1, with one unpaired electron and 82% of the atoms' spin on one Si and three O, its nearest Si (at first 1.64 Å away) moves by under 0.05 Å on average. At a charge of 0, its nearest Si (at first 1.64 Å away) moves about 0.2 Å inwards.", "At a charge of +1 the defect can capture a hole from the valence-band top, which frees 3.27 eV. The energy that the atoms then give to phonons is uncertain, since before they move the captured carrier may lie partly in a band, so it isn't given, and nor is what follows from it. Any error in HSE06's gap passes into these energies. The final charge also has a metastable structure, and it wasn't tested whether the atoms would pass through that. The hole is taken from its band's edge, though by this method it first traps itself in this crystal, by 0.97 eV, which would lower the zero-phonon line by as much.", "No run was made at a negative charge, since the search stops where PBEsol shows no level of the defect's own for more electrons, so such a state isn't ruled out.", "O₂ is taken as no richer than at 1000 K and 1 bar, and all else is at 0 K. With the Fermi level less than 1.61 eV above the valence-band top its energy is below zero, so it would form until it had pushed the Fermi level back.", "The charge +1 is stable by only 0.05 eV, which is within this method's error, so it may not be stable at all. Only the nearest neighbours are listed, so longer bonds may be left out. HSE06 often makes so wide a gap too narrow, by a few tenths of an eV or, in the widest, by over 2 eV, so levels may lie further from one edge or both than is given, and one just inside the true gap may be missed. The edges' error also passes into the formation energies of charged states, and of those with a shallow or localised carrier.", "At +2 the search also started with the cation that has lost its O bonded to another anion nearby. The sites were compared without such starts, which only the reported one had. Where that left a charge with several likely forms, r²SCAN relaxed each, and chose among them. A lower form that none of the starts leads to isn't ruled out."]}, "run_times": {"this_property": ["Our DFT code, r²SCAN single point (76 atoms, 12 k-points): 11 s on 16 vCPUs (AMD EPYC).", "Our DFT code, HSE06 single point with band energies (76 atoms, 9 k-points, bands at 1 k-point): 6.3 min on 32 vCPUs (AMD EPYC).", "Our DFT code, r²SCAN single point with band energies (76 atoms, 30 k-points, bands at 4 k-points): 28 s on 16 vCPUs (AMD EPYC).", "Our DFT code, r²SCAN DFPT Γ-point phonons, permittivity and Born charges with their ground state (76 atoms, 12 k-points, further k-points of its own for the field's response): 6.1 min on 16 vCPUs (AMD EPYC).", "pydefect, finite-size charge corrections, 17 runs: 2 to 5 s each on 4 vCPUs, summing to 56 s.", "Its runs, timed or not, include those on the perfect crystal, and any on an element, but not those behind its hull of competing phases."]}}